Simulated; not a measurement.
{"formula": "Fe2CrTi3(PO4)6", "space_group": "P1", "property": "effective masses", "method": {"name": "r²SCAN+U without spin–orbit coupling or phonons, as the bare bands' conductivity masses, averaged over each edge's carriers at 300 K", "program": "The DFT code and BoltzTraP2 26.3.1"}, "notes": ["A carrier's mass is the harmonic mean over directions.", "The distance to the next band is the least at one k-point, among the states within 0.1 eV of the edge.", "A density-of-states mass is that of one band with both spins which would hold as many carriers.", "The moments are held in their order, which a real crystal may have lost at 300 K. Another order, even of nearly the same energy, can halve or double a heavy mass.", "Values are capped at 50 mₑ. A heavier mass is only rough, and the interpolation's noise can make it far too light.", "These masses can depend strongly on the U, and with the same U two codes differed by a quarter in one of our tests. Real carriers in such a crystal may hop as small polarons, which are left out.", "Coordinates of k are in the reciprocal axes of the conventional cell.", "The remaining notes are on the crystal's structure and ground state.", "In our tests on oxides, the gap in r²SCAN with a U missed measured ones by 0.5 eV on average, and was about as often too wide as too narrow.", "r²SCAN+U can choose the wrong magnetic order, or give one to a crystal that really has none.", "With a U, an order of the d orbitals can distort a crystal far more than it really does."], "caution": "Some of these results are doubtful; see the notes after them.", "structure": {"cell": {"a": 8.428, "b": 8.503, "c": 8.503, "alpha": 60.65, "beta": 60.88, "gamma": 60.9}, "sites": [["Fe", "1a", 0, 0, 0], ["Fe", "1a", 0.4968, 0.4983, 0.4992], ["Cr", "1a", 0.639, 0.6397, 0.64], ["Ti", "1a", 0.1444, 0.1458, 0.1462], ["Ti", "1a", 0.3585, 0.3583, 0.3572], ["Ti", "1a", 0.8554, 0.8542, 0.8538], ["P", "1a", 0.0376, 0.4564, 0.7521], ["P", "1a", 0.2523, 0.9543, 0.5466], ["P", "1a", 0.4543, 0.7526, 0.0346], ["P", "1a", 0.5479, 0.2516, 0.9554], ["P", "1a", 0.7521, 0.0359, 0.4549], ["P", "1a", 0.9526, 0.5455, 0.2528], ["O", "1a", 0.0049, 0.3827, 0.1853], ["O", "1a", 0.0605, 0.2615, 0.9148], ["O", "1a", 0.0888, 0.9327, 0.7415], ["O", "1a", 0.1083, 0.5122, 0.316], ["O", "1a", 0.1838, 0.0055, 0.3839], ["O", "1a", 0.2344, 0.4503, 0.593], ["O", "1a", 0.2564, 0.9138, 0.0589], ["O", "1a", 0.3135, 0.1108, 0.5128], ["O", "1a", 0.3854, 0.1817, 0.0067], ["O", "1a", 0.4106, 0.7594, 0.5555], ["O", "1a", 0.4498, 0.5923, 0.2282], ["O", "1a", 0.4885, 0.6949, 0.8766], ["O", "1a", 0.5137, 0.3123, 0.1116], ["O", "1a", 0.5535, 0.4116, 0.7617], ["O", "1a", 0.5932, 0.2305, 0.4472], ["O", "1a", 0.6129, 0.8266, 0.9857], ["O", "1a", 0.6943, 0.8776, 0.4881], ["O", "1a", 0.7444, 0.0887, 0.935], ["O", "1a", 0.7559, 0.5526, 0.4115], ["O", "1a", 0.8243, 0.9867, 0.6143], ["O", "1a", 0.8804, 0.4901, 0.6915], ["O", "1a", 0.9142, 0.0617, 0.2588], ["O", "1a", 0.9334, 0.7391, 0.0884], ["O", "1a", 0.9881, 0.6153, 0.8235]], "relaxed_in": "r²SCAN+U (U = 2.5 eV on Fe, 1 eV on Cr and 1.4 eV on Ti)", "starting_structure": "a calculated one from the Materials Project"}, "values": {"electron_mass_mₑ": 39, "electron_masses_by_direction_mₑ": {"at 9° from [111]": 19, "along [1−10]": "over 50", "at 10° from the normal to the ab plane": "over 50"}, "electron_density_of_states_mass_mₑ": 9.2, "effective_density_of_conduction_states_at_300_K_per_cm3": 7e+20, "conduction_bottom_at": "zone-boundary point k = (0.5, 0.5, 0.5)", "distance_to_the_next_conduction_band_of_its_spin_eV": 0.11, "distance_to_the_conduction_bottom_of_the_other_spin_eV": 0.17, "hole_mass_mₑ": "over 50", "hole_masses_by_direction_mₑ": {"at 9° from b": 40, "at 23° from [1−10]": "over 50", "at 8° from the normal to the ab plane": "over 50"}, "hole_density_of_states_mass_mₑ": 13, "effective_density_of_valence_states_at_300_K_per_cm3": 1.2e+21, "valence_top_at": "zone-boundary point k = (0.5, 0.5, 0.5)", "distance_to_the_next_valence_band_of_its_spin_eV": 1.32, "distance_to_the_valence_top_of_the_other_spin_eV": 2.55}, "ground_state": {"method": "r²SCAN+U", "program": "dft", "energy_above_hull_meV_per_atom": 4, "magnetic_order": "ferrimagnetic", "kind_of_order_is_decided_in_this_method": false}, "notes_on_the_results": {"notes": ["Electrons, whose edge lies at the zone-boundary point k = (0.5, 0.5, 0.5): 19.4 mₑ at 9° from [111], 61 along [1−10] and 100 at 10° from the normal to the ab plane, with a harmonic mean of 38.7. Their density-of-states mass, that of one band with both spins which would hold as many carriers as all their valleys do, is 9.18 mₑ. At the edge's own wavevector, the next band of its spin lies 0.20 eV higher. Among the states within 0.1 eV of the edge, that vertical distance falls to about 0.11 eV. The other spin's edge lies about 0.17 eV higher.", "Holes, whose edge lies at the zone-boundary point k = (0.5, 0.5, 0.5): 40.0 mₑ at 9° from b, 210 at 23° from [1−10] and 630 at 8° from the normal to the ab plane, with a harmonic mean of 96. Their density-of-states mass, that of one band with both spins which would hold as many carriers as all their valleys do, is 12.9 mₑ. At the edge's own wavevector, the next band of its spin lies 1.36 eV lower. Among the states within 0.1 eV of the edge, that vertical distance falls to about 1.32 eV. The other spin's edge lies about 2.55 eV lower.", "The gap of these bands, 0.68 eV, is well under HSE06's, 1.54, but HSE06 can overstate the gaps of such compounds, so either may be the nearer.", "The remaining notes are on the crystal's structure and ground state.", "The crystal's structure is within 0.1 Å of space group R3.", "The crystal's relaxation began in space group R3 with 36 atoms in the primitive cell, and didn't keep that symmetry.", "The magnetic order is undecided, since the lowest states are too close to rank with confidence."], "on_the_method": {"known_error": "We have no test on magnets or on bands as narrow as its electrons' and holes', whose masses depend strongly on the functional and the U, and whose real carriers often hop as small polarons."}}, "run_times": {"this_property": ["r²SCAN+U single point with band energies, 4 runs (36 atoms, 144 k-points, spin-polarised): from 3.1 min (bands at 71 k-points) to 6.0 min (bands at 320 k-points) on 16 vCPUs (AMD EPYC), summing to 18 min.", "BoltzTraP2, band interpolation and Boltzmann transport (36 atoms, 13 bands, 110 irreducible k-points): 6 s on 4 vCPUs (Intel Xeon).", "Together these used 4.8 vCPU-hours."]}}